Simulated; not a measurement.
{"formula": "CeGd3N4", "space_group": "P2/c", "property": "relaxed structure and formation energy", "method": {"name": "r²SCAN", "program": "dft", "known_error": "On compounds other than oxides and halides in our tests, it missed measured formation enthalpies by 0.06 eV per atom and volumes by 1.6% on average. Its competing phases and elements may have used any of our builds. Put on one zero, their energies agreed within 0.13 meV per atom in nine of ten, but about one magnetic run in fifty ended in another state."}, "notes": ["A learned potential took the relaxation's first steps, and DFT finished it. No distortion of lower symmetry was looked for, except any that an order of spins or orbitals brings, so the crystal may be unstable against one.", "The hull is built from a list of measured and predicted phases of these elements, in the same method. Most of those were relaxed by a learned potential and then loosely by DFT, which in a few left the potential's cell as it was.", "The states at the Fermi level are averaged over about 0.1 eV.", "A label such as Gd1 counts that element's sites, in the structure's order.", "The formation energy is relative to fcc Ce, ferromagnetic hcp Gd and N₂ molecules.", "Our list of phases has no other structure of this formula, so none was compared.", "r²SCAN leaves the 4f electron of trivalent Ce at the Fermi level, which can make an insulator a metal. A partly filled 4f shell has several states in r²SCAN, and a calculation can end in one that is up to 0.1 eV per atom above the lowest.", "r²SCAN can give a metal moments that are too large, or that the real one lacks, and can choose the wrong order.", "The moment on Ce is the spin alone, without the orbital moment, which opposes the spin and is usually larger."], "caution": "Some of these results are doubtful; see the notes after them.", "structure": {"cell": {"a": 6.121, "b": 7.068, "c": 6.118, "beta": 109.46}, "sites": [["Ce", "2e", 0, 0.1264, 0.25], ["Gd", "2e", 0, 0.6235, 0.25], ["Gd", "2f", 0.5, 0.3767, 0.25], ["Gd", "2f", 0.5, 0.8733, 0.25], ["N", "4g", 0.2481, 0.1243, 0.0011], ["N", "4g", 0.25, 0.3737, 0.4982]], "relaxed_in": "r²SCAN", "before_relaxation": {"source": "a guess, made by putting other elements into another crystal's structure, and relaxing or resizing it with learned potentials", "space_group": "P2/c", "cell": {"a": 6.122, "b": 7.072, "c": 6.126, "beta": 109.49}, "sites": [["Ce", "2e", 0, 0.1268, 0.25], ["Gd", "2e", 0, 0.6237, 0.25], ["Gd", "2f", 0.5, 0.3766, 0.25], ["Gd", "2f", 0.5, 0.8734, 0.25], ["N", "4g", 0.2496, 0.1254, 0.0004], ["N", "4g", 0.2504, 0.3748, 0.4995]]}}, "values": {"formation_energy_eV_per_atom": -1.761, "energy_above_hull_meV_per_atom": 2, "cohesive_energy_eV_per_atom": 6.16, "band_gap_eV": 0.0, "states_at_fermi_level_per_eV_per_atom": 0.37, "unenhanced_sommerfeld_coefficient_mJ_per_K2_per_mol_of_atoms": 0.88, "density_g_per_cm3": 8.89, "volume_Å3_per_atom": 15.6, "magnetic_order": "antiferromagnetic", "kind_of_order_is_decided_in_this_method": false, "net_moment_μB_per_formula_unit": 0.0, "dimensions_of_bonding": 3, "is_polar": false, "nearest_neighbours_Å": {"Ce–N": 2.48, "Gd–N": 2.49}, "neighbours": {"Ce": "6 N (4 at 2.48 and 2 at 2.50 Å), 10 Gd at 3.51 to 3.55 Å and 2 Ce at 3.54 Å [CeN₆ octahedron]", "Gd1": "6 N (2 at 2.49 and 4 at 2.51 Å), 4 Ce (1 at 3.51, 2 at 3.53 and 1 at 3.55 Å) and 8 Gd (4 at 3.52 and 4 at 3.53 Å) [GdN₆ octahedron]", "Gd2": "6 N (2 at 2.49, 2 at 2.50 and 2 at 2.51 Å), 10 Gd at 3.51 to 3.56 Å and 2 Ce at 3.53 Å [GdN₆ octahedron]", "Gd3": "6 N (2 at 2.49 and 4 at 2.51 Å), 8 Gd at 3.51 to 3.56 Å and 4 Ce (2 at 3.53 and 2 at 3.54 Å) [GdN₆ octahedron]", "N1": "2 Ce at 2.48 and 2.50 Å and 4 Gd at 2.51 Å", "N2": "1 Ce at 2.48 Å and 5 Gd (3 at 2.49, 1 at 2.50 and 1 at 2.51 Å)"}, "lowest_mixture_of_other_formulas": [{"formula": "CeGd5N6", "space_group": "C2/m", "share_of_atoms": 0.9, "formation_energy_eV_per_atom": -1.77, "structure_is_by_analogy": true}, {"formula": "CeN", "space_group": "Fm-3m", "share_of_atoms": 0.1, "formation_energy_eV_per_atom": -1.7, "structure_is_from": "the Materials Project"}], "energy_above_that_mixture_meV_per_atom": 2}, "notes_on_the_results": {"notes": ["Through its 6 N, Ce shares edges with 2 Ce and 10 Gd, and corners with 6 Gd. Through its 6 N, Gd1 shares edges with 4 Ce and 8 Gd, and corners with 6 Gd (Gd–N–Gd 179°). Through its 6 N, Gd2 shares edges with 2 Ce and 10 Gd, and corners with 4 Ce and 2 Gd (Gd–N–Gd 179°). Through its 6 N, Gd3 shares edges with 4 Ce and 8 Gd, and corners with 2 Ce and 4 Gd (Gd–N–Gd 179°).", "The relaxed crystal is itself among the listed phases, one built by analogy with a form of CeY₃N₄.", "The magnetic order is undecided, since the lowest states are too close to rank with confidence."]}, "run_times": {"relaxation_and_ground_state": ["The learned potential PET-OMat, first guess at the structure, which DFT may not use (16 atoms): 6 s on 4 vCPUs (AMD EPYC).", "r²SCAN single point (16 atoms, 40 k-points, spin-polarised): 38 s on 4 vCPUs (Intel Xeon).", "r²SCAN single point, 45 runs (spin-polarised): from 14 s (16 atoms, 128 k-points, light settings) to 2.8 min (32 atoms, 192 k-points) on 16 vCPUs (Intel Xeon), summing to 30 min.", "r²SCAN relaxation (16 atoms, 160 k-points, spin-polarised, 5 steps): 87 s on 16 vCPUs (Intel Xeon).", "r²SCAN single point with band energies (32 atoms, 192 k-points, bands at 168 k-points, spin-polarised): 6.3 min on 16 vCPUs (Intel Xeon).", "Together these used 10 vCPU-hours."]}}